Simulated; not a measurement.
{"material": "amorphous SiO₂/largely crystalline HfO₂ with an oxide layer of 75% Ti and 25% Hg", "family": "dipole layers between amorphous silica and largely crystalline hafnia", "design": {"dopant": "Ti", "codopant": "Hg", "share": 25}, "added_cations_1e14_per_cm2": {"Hg": 1.81, "Ti": 5.44}, "method": "Learned potentials made this structure. NEP89 quenched the two films, and PET-MAD relaxed them, and then, with every mass set to 25 u, melted the middle of the stack at 5000 K, held it at 3200 K for 4.5 ps, cooled it to 1400 K in 9 ps and then to 100 K, and relaxed it. r²SCAN at 500 eV (PAW, Γ point, dipole correction) then relaxed it for up to 12 steps, towards 0.12 eV/Å. Atoms tagged 0 stayed where the potentials put them, and those tagged 2 moved as one body. The undoped stacks' and crystalline oxides' values were calculated beforehand in the DFT code, with the same PAW files. A threshold shift is the vacuum step of a blank, which is the same stack with a layer of HfO₂, less this stack's.", "check_against_measurements": "This method missed its check: for six elements, differences between mean shifts were 0.32 V off, where 0.25 was allowed and predicting no change gives 0.44. That supports a large change's direction, and not its size. The other quantities are unchecked. No measured shift was compared for Hg. Measured with Ti alone, in other stacks: about +0.25 V for 1 nm of its oxide (Maeng et al., Applied Physics Letters 96, 082905, 2010).", "limits": "There is no silicon channel, gate metal or fixed charge, and the layer was put at the interface by hand. The potentials have no explicit long-range electrostatics. PET-MAD's energies favour large dipoles more than r²SCAN's do, so it probably exaggerates differences between layers. The slab's free faces can set its gap. The melt's height is fixed by an assumed volume for each oxide, which the added thickness mostly repeats.", "note": "This is one small glass. Its step scatters from glass to glass by 0.6 to 1.2 V, depending on the layer, so only the mean of many is a prediction. A state's shares are as the DFT code divides it among the atoms, and another division would give other shares.", "zero_of_the_shifts": "The blank only adds HfO₂ to HfO₂, which should shift nothing, yet its vacuum step lies 0.26 ± 0.05 V from that of the stack with no layer, for an unknown cause. So the zero of these shifts is unsure by about that much, and those from the blank were mostly more negative than the measured ones.", "threshold_shift_of_all_cells_V": {"mean": -0.39, "standard_error": 0.068, "cells": 112, "mean_from_the_stack_with_no_layer": -0.12}, "r2SCAN": {"vacuum_step_hafnia_less_silica_eV": -1.161, "slab_gap_eV": 3.108, "highest_filled_state_shares": {"O": 0.94, "Si": 0.0, "Hf": 0.06, "Ti": 0.0, "Hg": 0.0}, "lowest_empty_state_shares": {"O": 0.22, "Si": 0.0, "Hf": 0.03, "Ti": 0.72, "Hg": 0.03}, "threshold_shift_V": 0.192, "largest_force_left_eV_per_angstrom": 0.064, "dopants": {"Hg": {"effective_coordination_number": 2.33, "oxygen_bond_angstrom": 2.056, "share_of_its_oxygens_on_Si": 0.6, "share_of_its_oxygens_on_Hf": 0.2}, "Ti": {"effective_coordination_number": 4.49, "oxygen_bond_angstrom": 1.864, "share_of_its_oxygens_on_Si": 0.26, "share_of_its_oxygens_on_Hf": 0.61}}, "Si_O_Si_bridges": 43, "oxygens_on_one_Si": 10, "O_O_bonds": 0}, "structure_from_the_learned_potentials": {"cell_angstrom": [10.5, 10.5, 29.0], "elements": "O O O Si O O Si O O Si Si Si O O Si Si O Si O Si O Si Si Si O O Si O Si O O O Si Si O O Si O O Si O O Si O O O O O O O O O O Si O Si Si O O Si O O O O O O O O Si O O O O Hf Hf O O O O O O O O Hf Hf O O Hf O O O Hf O O O O Hf Hf O O O O Hf O Hf O O O Hf O Hf Hf O O O O O Hf Hf Hf O O O Hf Hf O O Hf O Hf O O O Hf O Hf O O O O Hf O Hf O Ti O Hg Ti O Ti O Hg O Ti O O O O O O O O Ti Ti O O", "tags": "0110111100111100010000100000110111010111101111010000110011100111100010102121122122212112121111111122221112222122121112211221221112222211211222111111111111111111111111", "positions_angstrom": [[9.99, 1.163, 5.453], [6.781, 1.294, 10.999], [4.175, 9.204, 15.83], [6.334, 0.602, 7.242], [10.161, 8.481, 9.412], [9.483, 5.208, 10.808], [8.411, 5.694, 14.421], [0.559, 9.786, 11.335], [8.33, 4.993, 7.945], [7.31, 4.896, 9.209], [0.258, 1.708, 9.314], [4.436, 8.574, 9.998], [8.11, 9.533, 10.812], [0.26, 2.96, 10.316], [10.016, 8.405, 7.833], [2.273, 7.023, 7.063], [2.165, 5.665, 6.165], [8.46, 6.271, 11.458], [5.89, 4.426, 8.529], [10.462, 2.546, 6.242], [2.137, 4.033, 8.234], [7.879, 7.685, 6.019], [4.26, 4.021, 11.825], [8.198, 4.75, 6.328], [9.816, 9.944, 7.332], [5.176, 10.099, 6.69], [4.969, 8.501, 6.912], [7.59, 0.715, 6.224], [7.193, 2.784, 11.423], [7.311, 6.185, 10.249], [8.616, 7.689, 7.457], [5.801, 3.477, 11.951], [0.298, 4.359, 11.079], [9.68, 9.666, 10.423], [2.608, 6.528, 8.588], [7.668, 3.568, 10.1], [9.007, 10.452, 6.007], [3.295, 2.888, 12.491], [3.82, 4.399, 10.277], [6.858, 10.39, 10.233], [2.789, 0.43, 11.979], [3.49, 7.952, 6.468], [4.035, 6.98, 12.569], [9.324, 7.591, 11.809], [9.607, 0.673, 9.765], [9.428, 4.403, 14.628], [8.546, 9.016, 5.256], [0.428, 4.129, 12.659], [6.987, 0.029, 8.607], [0.841, 7.789, 7.112], [8.214, 6.169, 5.485], [1.482, 3.083, 5.881], [4.362, 7.306, 10.997], [2.54, 1.582, 13.097], [6.249, 7.796, 6.174], [5.566, 3.624, 7.13], [2.609, 5.085, 9.404], [7.843, 5.727, 12.892], [1.667, 0.922, 9.551], [2.477, 4.132, 6.649], [10.492, 2.224, 7.824], [8.42, 2.675, 12.536], [5.484, 9.64, 10.605], [2.937, 9.222, 9.993], [4.124, 5.366, 12.698], [5.664, 2.043, 7.442], [4.088, 3.887, 6.502], [4.992, 8.235, 8.501], [2.004, 10.329, 10.713], [6.736, 4.058, 6.081], [1.484, 5.306, 10.537], [9.41, 3.754, 5.898], [3.521, 0.521, 21.731], [9.24, 0.706, 19.574], [2.108, 5.778, 22.215], [2.478, 4.566, 17.824], [4.796, 5.73, 19.871], [8.729, 2.279, 23.695], [8.731, 9.275, 23.696], [2.258, 5.709, 20.076], [0.993, 0.528, 21.93], [6.244, 4.029, 21.931], [0.671, 9.279, 23.742], [6.437, 2.358, 18.309], [10.025, 0.527, 23.322], [6.756, 2.493, 16.193], [10.066, 4.455, 17.681], [2.109, 9.278, 22.216], [7.446, 5.3, 15.68], [8.73, 5.779, 23.698], [6.769, 8.438, 16.06], [9.042, 7.61, 19.671], [4.931, 2.38, 19.697], [5.629, 0.52, 18.08], [5.075, 4.096, 17.863], [0.198, 0.409, 17.944], [6.32, 5.811, 18.572], [8.598, 3.656, 16.412], [8.772, 7.522, 21.738], [3.479, 9.275, 23.689], [8.773, 0.523, 21.739], [0.67, 2.279, 23.743], [3.742, 7.57, 19.63], [2.347, 9.362, 20.015], [0.992, 5.889, 18.392], [6.245, 0.53, 21.93], [3.52, 4.025, 21.732], [0.992, 4.028, 21.927], [4.772, 7.528, 23.317], [2.257, 7.564, 18.245], [7.361, 9.279, 22.223], [2.107, 2.279, 22.215], [7.598, 9.195, 20.067], [5.918, 2.278, 23.744], [7.566, 4.183, 18.217], [7.743, 7.337, 18.116], [10.128, 5.816, 19.87], [4.772, 0.527, 23.316], [10.025, 4.027, 23.321], [9.12, 3.958, 19.631], [2.499, 2.269, 20.07], [0.994, 7.527, 21.929], [6.246, 7.529, 21.932], [3.552, 3.97, 19.618], [4.772, 4.027, 23.316], [5.919, 5.777, 23.744], [7.574, 5.834, 20.142], [6.416, 9.173, 18.373], [2.849, 0.206, 17.882], [7.359, 2.279, 22.222], [3.478, 2.276, 23.686], [3.479, 5.779, 23.687], [0.672, 5.777, 23.742], [10.025, 7.527, 23.321], [10.264, 9.296, 19.764], [8.778, 8.19, 16.36], [3.522, 7.523, 21.731], [4.876, 9.303, 19.82], [9.38, 9.803, 15.41], [8.77, 4.026, 21.739], [7.36, 5.778, 22.224], [5.919, 9.28, 23.743], [3.847, 0.61, 19.619], [9.206, 7.038, 14.809], [1.213, 9.276, 18.428], [5.175, 7.646, 13.543], [0.732, 7.424, 12.508], [9.45, 0.625, 16.599], [3.232, 1.002, 14.508], [3.84, 4.667, 16.509], [8.303, 9.943, 17.722], [5.121, 1.889, 15.13], [8.572, 1.924, 17.815], [9.966, 2.842, 13.564], [9.601, 2.109, 15.4], [0.951, 1.725, 13.388], [10.208, 2.36, 19.952], [10.283, 7.612, 17.842], [5.206, 7.508, 18.132], [3.547, 3.561, 15.288], [2.629, 7.569, 13.1], [7.606, 2.201, 20.055], [2.788, 10.279, 16.083], [5.19, 7.803, 15.348], [4.413, 6.262, 15.878], [1.409, 9.295, 16.334]]}, "structure_after_r2SCAN": {"cell_angstrom": [10.5, 10.5, 29.0], "elements": "O O O Si O O Si O O Si Si Si O O Si Si O Si O Si O Si Si Si O O Si O Si O O O Si Si O O Si O O Si O O Si O O O O O O O O O O Si O Si Si O O Si O O O O O O O O Si O O O O Hf Hf O O O O O O O O Hf Hf O O Hf O O O Hf O O O O Hf Hf O O O O Hf O Hf O O O Hf O Hf Hf O O O O O Hf Hf Hf O O O Hf Hf O O Hf O Hf O O O Hf O Hf O O O O Hf O Hf O Ti O Hg Ti O Ti O Hg O Ti O O O O O O O O Ti Ti O O", "tags": "0110111100111100010000100000110111010111101111010000110011100111100010102121122122212112121111111122221112222122121112211221221112222211211222111111111111111111111111", "positions_angstrom": [[9.99, 1.163, 5.453], [6.756, 1.304, 10.982], [3.783, 9.328, 15.667], [6.334, 0.602, 7.242], [10.154, 8.489, 9.408], [9.458, 5.314, 10.684], [8.253, 5.93, 14.282], [0.549, 9.792, 11.32], [8.33, 4.993, 7.945], [7.31, 4.896, 9.209], [0.212, 1.732, 9.325], [4.406, 8.602, 9.973], [8.078, 9.543, 10.806], [0.167, 2.998, 10.316], [10.016, 8.405, 7.833], [2.273, 7.023, 7.063], [2.165, 5.665, 6.165], [8.424, 6.372, 11.337], [5.89, 4.426, 8.529], [10.462, 2.546, 6.242], [2.137, 4.033, 8.234], [7.879, 7.685, 6.019], [4.207, 4.07, 11.786], [8.198, 4.75, 6.328], [9.816, 9.944, 7.332], [5.176, 10.099, 6.69], [4.969, 8.501, 6.912], [7.59, 0.715, 6.224], [7.109, 2.798, 11.428], [7.274, 6.253, 10.147], [8.616, 7.689, 7.457], [5.704, 3.443, 11.958], [0.234, 4.425, 11.029], [9.654, 9.656, 10.433], [2.608, 6.528, 8.588], [7.635, 3.606, 10.144], [9.007, 10.452, 6.007], [3.138, 2.999, 12.384], [3.838, 4.453, 10.236], [6.831, 10.398, 10.226], [2.715, 0.505, 11.96], [3.49, 7.952, 6.468], [3.989, 7.009, 12.511], [9.318, 7.671, 11.727], [9.586, 0.67, 9.775], [9.265, 4.649, 14.529], [8.546, 9.016, 5.256], [0.312, 4.289, 12.623], [6.987, 0.029, 8.607], [0.841, 7.789, 7.112], [8.214, 6.169, 5.485], [1.482, 3.083, 5.881], [4.276, 7.315, 10.935], [2.377, 1.707, 12.997], [6.249, 7.796, 6.174], [5.566, 3.624, 7.13], [2.601, 5.095, 9.388], [7.736, 5.878, 12.741], [1.634, 0.976, 9.55], [2.477, 4.132, 6.649], [10.492, 2.224, 7.824], [8.302, 2.754, 12.56], [5.455, 9.65, 10.604], [2.921, 9.282, 9.959], [4.152, 5.407, 12.674], [5.664, 2.043, 7.442], [4.088, 3.887, 6.502], [4.992, 8.235, 8.501], [1.971, 10.366, 10.687], [6.736, 4.058, 6.081], [1.481, 5.303, 10.522], [9.41, 3.754, 5.898], [3.119, 0.841, 21.536], [8.88, 1.019, 19.419], [1.706, 6.098, 22.02], [2.122, 4.885, 17.644], [4.426, 6.029, 19.645], [8.327, 2.599, 23.5], [8.329, 9.595, 23.501], [1.884, 6.016, 19.892], [0.591, 0.848, 21.735], [5.842, 4.349, 21.736], [0.269, 9.599, 23.547], [6.083, 2.662, 18.125], [9.623, 0.847, 23.128], [6.485, 2.781, 16.004], [9.74, 4.744, 17.55], [1.707, 9.598, 22.021], [7.233, 5.577, 15.501], [8.328, 6.099, 23.503], [6.453, 8.769, 15.899], [8.654, 7.92, 19.487], [4.569, 2.678, 19.516], [5.278, 0.832, 17.855], [4.717, 4.347, 17.673], [-0.118, 0.718, 17.813], [5.953, 6.111, 18.345], [8.325, 3.932, 16.264], [8.37, 7.842, 21.543], [3.077, 9.596, 23.494], [8.371, 0.843, 21.544], [0.269, 2.599, 23.548], [3.392, 7.886, 19.44], [1.968, 9.674, 19.83], [0.635, 6.2, 18.24], [5.843, 0.85, 21.735], [3.118, 4.345, 21.537], [0.59, 4.348, 21.732], [4.37, 7.848, 23.122], [1.913, 7.867, 18.062], [6.959, 9.599, 22.028], [1.705, 2.599, 22.02], [7.207, 9.496, 19.879], [5.517, 2.598, 23.549], [7.222, 4.481, 18.024], [7.395, 7.625, 17.909], [9.751, 6.141, 19.705], [4.37, 0.847, 23.121], [9.623, 4.347, 23.126], [8.75, 4.28, 19.464], [2.123, 2.584, 19.862], [0.592, 7.847, 21.734], [5.844, 7.849, 21.737], [3.186, 4.268, 19.427], [4.37, 4.348, 23.121], [5.517, 6.097, 23.549], [7.174, 6.153, 19.936], [6.059, 9.495, 18.176], [2.522, 0.468, 17.692], [6.957, 2.599, 22.027], [3.076, 2.596, 23.491], [3.078, 6.099, 23.492], [0.27, 6.097, 23.547], [9.623, 7.847, 23.126], [9.884, 9.594, 19.602], [8.454, 8.473, 16.174], [3.12, 7.844, 21.536], [4.508, 9.633, 19.63], [9.005, 10.106, 15.24], [8.368, 4.346, 21.544], [6.958, 6.099, 22.029], [5.517, 9.6, 23.548], [3.476, 0.924, 19.436], [8.998, 7.303, 14.669], [0.825, 9.557, 18.265], [5.096, 7.79, 13.422], [0.691, 7.43, 12.462], [9.141, 0.892, 16.469], [3.047, 1.191, 14.427], [3.482, 4.898, 16.334], [7.984, 10.228, 17.575], [4.869, 2.114, 15.003], [8.232, 2.204, 17.646], [9.839, 3.009, 13.532], [9.425, 2.383, 15.328], [0.79, 1.841, 13.277], [9.83, 2.68, 19.792], [9.937, 7.932, 17.683], [4.858, 7.835, 17.957], [3.194, 3.74, 15.163], [2.571, 7.519, 13.083], [7.234, 2.514, 19.864], [2.458, 10.485, 15.934], [4.932, 8.023, 15.211], [4.288, 6.424, 15.756], [1.016, 9.578, 16.169]]}, "run_times": ["melt and quench of 2 cells with the learned potential PET-MAD, 64 runs (166 atoms): 3,304 to 5,383 s each on 4 vCPUs (AMD EPYC, Intel Xeon).", "r²SCAN relaxation, 123 runs (166 atoms): 114 to 1,283 s each on 16 vCPUs (AMD EPYC, Intel Xeon).", "HSE06 single point, 4 runs (166 atoms): 434 to 530 s each on 16 vCPUs (AMD EPYC)."]}